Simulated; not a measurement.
{"step": "Mo(OH)* → Mo* + OH*", "face": "Mo(321)", "about": "Part of a network of reactions for the thermal atomic layer deposition of Mo on itself. The slab was cut from the crystal at rev-vdW-DF2's lattice (a = 3.149 Å), and is 8.2 Å thick, with its lowest 45% of atoms held. It has narrow (110) terraces, between close-packed steps. In rev-vdW-DF2's tests of this slab with Cl, CO and an adatom, a finer k-mesh than the energies' moved an energy of adsorption by up to 0.02 eV (0.9%), a wider cell (where the site was the same) by 0.010 eV (0.5%), and more held layers by 0.007 eV (0.4%), where the percentages are of those energies' mean size.", "method": "Plane-wave PAW DFT in our DFT code. rev-vdW-DF2 made the structures and vibrations, from starts that learned potentials proposed, and r²SCAN+rVV10, optB88-vdW and RPBE are single points on those structures. optB88-vdW is close kin to rev-vdW-DF2, so their agreement shows little, and RPBE has no dispersion, so it binds large fragments too weakly. A star marks what is adsorbed. Each fragment is alone in its cell on a clean face, where a film that grows is crowded and rough. Energies are electronic, with no zero-point energy unless they say so. The slab is Mo66, with its lowest 30 atoms held, in a cell of 1.11 nm² by 25 Å, with a dipole correction. Its k-mesh is 2×2 shifted for structures and 3×3 for energies, which are extrapolated from a Gaussian smearing of 0.2 eV. Each energy had a search for lower electronic states. rev-vdW-DF2's also tested for a magnet, and the other methods have spin only where it found one. Wavenumbers are with the slab held still, so by the reduced mass the stretch of a bond to one of its atoms is too low, by up to about half where that atom is much the lighter. Reactants and products are each at their lowest found, and apart, from runs that aren't among those timed here. Atoms count as bonded within 1.22 times the sum of their covalent radii plus 0.1 Å, and hollows of different stacking aren't told apart.", "search": "The learned potential PET-MAD began 18 scans and 40 guesses with the bonds half made, and refined the lowest, which it also tried at 24 other places. Another learned potential climbed from 32 copies of the lowest tops. DFT tried 3 of the lowest paths, and a lower one may exist. Moves between sites and conformers are taken to be faster than the step. One calculator jumped between all these structures, which is the likely cause of any warning on its trajectory's energy.", "known_errors": ["Against 15 barriers of small molecules on Ru, Rh, Ir and NiAl, derived from measurements (three are those of functionals that match molecular beams, one of them RPBE), the mean absolute error was 0.41 eV (46% of the mean size) in rev-vdW-DF2, 0.50 (55%) in r²SCAN+rVV10, 0.35 (39%) in optB88-vdW and 0.16 (18%) in RPBE. On average rev-vdW-DF2 put the 7 from the gas 0.56 eV (77%) too low, the 5 splittings on the surface 0.29 eV (31%) too low and the 3 recombinations 0.28 eV (22%) too high. In rev-vdW-DF2, 29 differences between them of over 0.2 eV (0.87 on average) were 58% off, and 86% had the right sign. So rev-vdW-DF2 missed our pass mark (0.2 eV and 25%, with differences under 50% off and 85% right in sign). RPBE met it. Trends between faces are barely tested. No measured case had a halogen, a precursor or a large ligand, or was on Mo or a silicide.", "In all 26 whole reactions that were checked against tabulated enthalpies (of metal halides, carbonyls and RuO₄), all four methods put the way from the gaseous precursor to the film too far uphill, by a mean 1.6 to 1.9 eV a molecule (47% to 57% of the mean size). Their spread doesn't show this error, and how it's shared among the steps is unknown.", "A random 162 steps were searched again on PET-MAD alone, about three times as hard and from another seed. In rev-vdW-DF2 its top was over 0.1 eV lower (about 14% of a typical barrier) in 24, and that much higher in 11. Only 10 of the lower ones were converged saddles that lead to the products, and those were at most 0.5 eV lower.", "As a test of the program alone, VASP made r²SCAN+rVV10 single points on the same structures for 1099 steps of smaller fragments without spin. Its barriers differed from our DFT code's by a mean 0.004 eV (0.6% of their mean size), and by at most 0.03."], "outcome": "The top is a saddle that was converged on DFT's forces, with a negative curvature along its mode. DFT relaxations from its two sides gave the structures before and after it. Those could stop at 0.05 eV/Å, so either may be a shelf and no true minimum.", "top_above_the_reactants_eV": {"rev-vdW-DF2": 0.48, "r²SCAN+rVV10": 0.52, "optB88-vdW": 0.48, "RPBE": 0.42, "range": "0.10 eV, 21% of their mean size (0.04 eV without RPBE)"}, "reaction_energy_eV": {"rev-vdW-DF2": -0.21, "r²SCAN+rVV10": -0.19, "optB88-vdW": -0.22, "RPBE": -0.31, "range": "0.12 eV, 52% of their mean size (0.03 eV without RPBE)", "signs": "agree"}, "rates": {"about": "By transition-state theory, at kT/h over the highest in free energy of the top and the two sides, with no tunnelling, diffusion or count of equivalent paths. Where two fragments meet, a constant is per site, and is to be multiplied by both coverages. The adsorbate's atoms vibrate harmonically on a rigid slab, with imaginary modes and those under 50 cm⁻¹ raised to that, which understates the entropy of what is loosely bound.", "°C": [200, 300, 400], "forward": {"rev-vdW-DF2_zero_point_change_to_the_top_eV": -0.03, "rev-vdW-DF2_prefactor_over_the_top_at_300_°C_per_s": "7.8e+12", "log10_rate_constant_per_s": {"rev-vdW-DF2": [8.1, 8.9, 9.5], "r²SCAN+rVV10": [7.6, 8.6, 9.2], "optB88-vdW": [8.0, 8.9, 9.5], "RPBE": [8.7, 9.4, 10.0], "range": [1.1, 0.8, 0.8], "range_without_RPBE": [0.5, 0.3, 0.3]}}, "backward": {"rev-vdW-DF2_zero_point_change_to_the_top_eV": -0.03, "rev-vdW-DF2_prefactor_over_the_top_at_300_°C_per_s": "4.2e+12", "log10_rate_constant_per_s": {"rev-vdW-DF2": [5.5, 6.8, 7.7], "r²SCAN+rVV10": [5.3, 6.6, 7.5], "optB88-vdW": [5.4, 6.6, 7.6], "RPBE": [5.1, 6.4, 7.3], "range": [0.4, 0.4, 0.4], "range_without_RPBE": [0.2, 0.2, 0.2]}}}, "in_rev-vdW-DF2": {"apart": {"Mo(OH)*": "Mo to 6 Mo; O to 2 Mo", "Mo*": "Mo to 6 Mo", "OH*": "O to 2 Mo"}, "along_the_path": {"before": {"eV_against_the_top_on_the_structures_mesh": -0.31, "parting_Mo1–O2_Å": 2.14, "bonded": "Mo to 6 Mo; O to 1 Mo"}, "top": {"eV_against_the_top_on_the_structures_mesh": 0.0, "parting_Mo1–O2_Å": 2.36, "bonded": "Mo to 6 Mo; O to 1 Mo"}, "after": {"eV_against_the_top_on_the_structures_mesh": -0.59, "parting_Mo1–O2_Å": 3.72, "bonded": "Mo to 6 Mo; O to 2 Mo"}}, "at_the_top": {"bonds_to_the_slab_Å": {"Mo1–Mo(s)": [2.46, 2.49, 2.57, 2.87, 3.16, 3.18], "O2–Mo(s)": [2.14]}, "own_bonds_Å": {"Mo1–O2": 2.36, "O2–H3": 0.99}, "bader_charge_e": -0.53, "bader_charges_e": {"Mo1": 0.1, "O2": -1.17, "H3": 0.53}, "work_function_eV": {"clean": 4.45, "with_it": 4.44}, "d_band_centre_of_the_bonded_atoms_when_clean_eV": -0.2, "largest_move_of_a_slab_atom_Å": 0.09, "wavenumbers_cm-1": "150i 86 127 143 202 391 570 669 3399", "structure_Å": "Mo1 0.00 0.00 0.72; O2 0.37 -2.14 1.65; H3 1.34 -2.04 1.49; Mo(s) 0.95 -1.50 -1.53; Mo(s) -1.08 0.42 -1.45; Mo(s) -0.13 2.83 -0.67; Mo(s) 1.85 0.91 -0.68; Mo(s) -1.08 -2.23 0.07; Mo(s) -3.08 -0.40 0.03"}}, "run_times": ["a search for a fragment's poses with the learned potential PET-MAD (69 atoms): 285 s on 16 vCPUs (AMD EPYC).", "a search for a step's saddles with the learned potential PET-MAD (69 atoms): 614 s on 16 vCPUs (AMD EPYC).", "rev-vdW-DF2 search for a saddle and its ends in our DFT code, with the learned potential PET-MAD choosing the steps, 2 runs (69 atoms): 860 to 1,173 s each on 16 vCPUs (AMD EPYC).", "rev-vdW-DF2 relaxation of a slab in our DFT code (66 atoms): 29 s on 16 vCPUs (AMD EPYC).", "rev-vdW-DF2 single point on a slab in our DFT code, with a search for lower electronic states, 3 runs (66 to 69 atoms): 16 to 409 s each on 16 vCPUs (AMD EPYC).", "r²SCAN+rVV10 single point on a slab in our DFT code, with a search for lower electronic states, 2 runs (66 to 69 atoms): 117 to 198 s each on 16 vCPUs (AMD EPYC).", "optB88-vdW single point on a slab in our DFT code, with a search for lower electronic states, 2 runs (66 to 69 atoms): 36 to 69 s each on 16 vCPUs (AMD EPYC).", "RPBE single point on a slab in our DFT code, with a search for lower electronic states, 2 runs (66 to 69 atoms): 34 to 91 s each on 16 vCPUs (AMD EPYC, Intel Xeon).", "searches for saddles and their ends with a learned potential, and not DFT (69 atoms): 28 s on one shared H100.", "rev-vdW-DF2 force constants of an adsorbate by finite differences in our DFT code (69 atoms): 367 s on 16 vCPUs (AMD EPYC)."]}